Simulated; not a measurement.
{"formula": "CoSe2", "space_group": "Pa-3", "property": "relaxed structure and ground state", "method": {"name": "vdW-DF-cx", "program": "VASP 6.6.1", "in_general": "The crystal is relaxed with density functional theory in VASP, a plane-wave PAW code, using vdW-DF-cx, a nonlocal van der Waals functional, with spin. DFT starts from a learned potential's guess (PET-MAD or PET-OMat) where that lies near the starting structure, and from the starting structure too where the guess goes far. A few collinear magnetic orders are tried wherever a moment survives, and the relaxation keeps the starting symmetry unless such an order lowers it. All this is at 0 K, for perfectly ordered crystals, without zero-point energy, spin–orbit coupling or a Hubbard U. VASP gives the energies, forces and stresses, and our own optimiser moves the atoms and the cell, with the stress corrected for the finite cutoff."}, "values": {"volume_Å3_per_atom": 15.97, "density_g_per_cm3": 7.52, "formation_energy_eV_per_atom": -0.349, "band_gap_eV": 0.0, "magnetic_order": "none"}, "structure": {"cell": {"a": 5.766}, "sites": [["Co", "4a", 0, 0, 0], ["Se", "8c", 0.3712, 0.3712, 0.3712]], "relaxed_in": "vdW-DF-cx", "starting_structure": "a measured one from the Crystallography Open Database", "before_relaxation": {"space_group": "Pa-3", "cell": {"a": 5.859}, "sites": [["Co", "4a", 0, 0, 0], ["Se", "8c", 0.3795, 0.3795, 0.3795]]}}, "measured": ["Measured at an unlisted temperature: a = 5.859 Å (Acta Chemica Scandinavica, 1969; COD 9012536). The relaxed volume is 4.7% smaller. In the measured cell, the relaxed fractional coordinates put every atom within 0.09 Å of its measured place."], "notes_on_the_results": {"notes": ["Relaxed CoSe₂: space group Pa-3, 12 atoms in the primitive cell, 15.97 Å³ per atom, 7.52 g/cm³", "Neighbours: Co has 6 Se at 2.38 Å [CoSe₆ octahedron, angles 84 to 96°]. Se has 3 Co at 2.38 Å and 1 Se at 2.57 Å.", "Formation energy: −0.349 eV per atom, from ferromagnetic hcp Co (space group P6_3/mmc) and trigonal Se (space group P3_121).", "Magnetism: no moments.", "This is the lowest state found from seven collinear starts. On the structure relaxed from parallel spins, rougher runs with fewer k-points give the states these energies in meV per Co: parallel (0.4 μB on Co), −8.8; no moments, 0. With each relaxed and with the full k-points, none of them keeps its moments.", "Band gap (vdW-DF-cx): none, so it is a metal. The density of states at the Fermi level, averaged over about 0.1 eV, is 0.89 per eV per atom."]}, "run_times": {"this_calculation": ["VASP, vdW-DF-cx single point, 18 runs (12 atoms): from 52 s (128 k-points, spin-polarised, light settings) to 21 min (250 k-points, spin-polarised) on 16 vCPUs, summing to 86 min.", "VASP, vdW-DF-cx single point, 6 runs (24 atoms, spin-polarised, light settings): from 5.3 min (4×4×4 k-mesh) to 8.6 min (64 k-points) on 32 vCPUs (AMD EPYC), summing to 44 min.", "The learned potential PET-OMat, finite-difference Hessian to precondition DFT's relaxation, 11 runs: from 6 s (12 atoms) to 16 s (24 atoms) on 4 vCPUs, summing to 1.8 min.", "VASP, vdW-DF-cx relaxation, 6 runs (12 atoms, 5×5×5 k-mesh, spin-polarised): from 3.9 min (3 steps) to 25 min (7 steps) on 16 vCPUs, summing to 57 min.", "VASP, vdW-DF-cx relaxation, 5 runs (24 atoms, spin-polarised): from 22 min (48 k-points, 3 steps) to 44 min (48 k-points, 8 steps) on 32 vCPUs, summing to 2.7 h.", "VASP, vdW-DF-cx single point with band energies (12 atoms, 250 k-points, bands at 65 k-points): 2.0 min on 16 vCPUs (AMD EPYC).", "Together these used 149 vCPU-hours."]}}